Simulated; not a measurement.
{"material": "amorphous In₂O₃", "defect": "Eu in place of In", "method": "These results are calculated by density functional theory, in the hybrid HSE06 unless a key names another functional. The film is modelled by 6 periodic cells, with no surface, which were chosen from 8 for a low energy and a wide gap. First the learned potential PET-MAD-S 1.6 quenched them from the melt at about 60 K/ps, with springs to keep hot anions from pairing. r²SCAN then aged each by keeping whichever of over 100 local disturbances lowered it, and r²SCAN+rVV10 relaxed it to zero stress. Plain r²SCAN then relaxed its atoms once more. Each site is a random In atom of a cell. The film only relaxes about the defect, and isn't melted or annealed with it, so an impurity that was there during growth may be bonded otherwise. Our plane-wave PAW DFT code relaxed each charge at fixed volume and spin, first in r²SCAN (500 eV) from distorted starts and from the neighbouring charges' structures, and then in HSE06 (450 eV) from the best of those, at the k-point (¼, ¼, ¼), with Γ too for the band edges. Spin–orbit coupling and zero-point motion are left out. Charged cells have Kumagai and Oba's correction, and vertical levels that of Gake et al., both in our own code, with the film's dielectric constants from perturbation theory in r²SCAN, at Γ in one to three of its cells.", "known_error": "In our tests, mostly on vacancies, H and main-group guests in oxides and nitrides, a site's thermodynamic level in HSE06 moved by 0.05 eV in VASP at the same structures (root mean square), by 0.2 in a cell four times as large, and by 0.2 with 60% more starts, which moved a mean of six sites by 0.1. Most hardly moved, and a few by 1 eV or more. Those starts moved HSE06's vertical levels by 0.4 eV, and formation energies in both HSE06 and r²SCAN by 0.2, apart from two sites in Si₃N₄. Where we compared them, HSE06's gaps of such cells lay from about 1.5 eV under measured ones (SiO₂ and AlN) to about 1 over (Nb₂O₅), so whether a level near an edge is in a real film's gap isn't settled.", "check_against_measurements": "In HSE06, eleven vertical levels in amorphous oxides were 0.9 eV from measured absorption, photoemission and detrapping energies (root mean square), which misses our bar of 0.6, though an absorption also has the attraction that these leave out. The error in a change was 1.2 eV, against 2.1 for predicting none. HSE06's thermodynamic levels in two silicate glasses failed against redox potentials in melts: under 80% of pairs were in order, and changes were worse than predicting none. A melt compensates each charge and these cells don't, and the errors follow the defect's charge, by about 1 eV for each unit.", "warnings": ["Where a relaxed state has an unpaired hole on the film's anions, its spin was only tried parallel to the 4f shell's."], "definitions": "A level is the Fermi level at which two relaxed charges are equal in energy, whatever barrier lies between them. A vertical level keeps the atoms of its first charge, and has no attraction between electron and hole. Each method's edges are its own highest filled and lowest empty levels of the same cell with nothing added. They can be tail states, and they and the film's own traps can lie on the miscoordinated atoms that a fast quench leaves. U is the level at which a charge gains an electron less that at which it loses one. It is given only at sites where every carrier is on or beside the defect, and the spin on the Eu changes in both steps with no bond between anions made or broken, so its mean needn't be the difference of the mean levels. A carrier counts as spread if under about half of it lies in a sphere of 15 atoms' volume. So small a cell can't hold a shallow, hydrogen-like state. A state with no unpaired electron is spin-restricted. Each method has its own state of each charge, which is the lowest that it found, except that one with a spread carrier has to be 0.7 eV lower to count, and one with a carrier trapped elsewhere 0.5 eV. Charges that weren't tried can be lower, as the film itself can trap further carriers. A bond is any contact within 0.45 Å of the covalent radii's sum that no third atom bridges at over 80°. Formation energies have the Fermi level at the method's own valence edge, and exchange atoms with distorted bcc Eu and tetragonal In. They leave out what the glass itself gained, where undoing the defect shows a gain. If the Eu held all the change, its formal valence would be the charge plus 3. An atom's spin or share is that in its Voronoi cell.", "charges_tried": ["+1", "0", "−1"], "site": "3 of 6", "place_angstrom": [1.09, 5.48, 7.4], "bonds_of_the_In_that_was_there_in_r2scan": "O at 2.11, O at 2.12, O at 2.13, O at 2.25, O at 2.29, O at 2.33 Å", "the_host_cells_atoms_by_number_of_bonds_in_r2scan": {"In": {"5": 12, "6": 27, "7": 3}, "O": {"3": 9, "4": 54}}, "structure_before_relaxing_made_from_the_r2scan_host": {"lattice_angstrom": [[11.157, -0.24, 0.018], [-0.244, 11.034, -0.193], [0.017, -0.194, 11.084]], "positions_angstrom": {"In1": [0.47, 8.95, 3.51], "In2": [3.55, 8.64, 10.26], "In3": [9.21, 4.5, 9.95], "In4": [7.95, 6.46, 6.85], "In5": [1.01, 10.67, 9.83], "In6": [0.74, 6.39, 1.38], "In7": [0.86, 4.03, 4.41], "In8": [8.56, 1.21, 9.35], "In9": [11.67, 1.39, 7.48], "In10": [6.11, 6.5, 10.21], "In11": [6.25, 3.25, 8.93], "In12": [3.61, 3.58, 2.26], "In13": [5.99, 6.28, 3.59], "In14": [4.14, 3.35, 5.49], "In15": [9.55, 10.64, 0.84], "In16": [5.46, 0.88, 3.47], "In17": [9.49, 3.65, 6.98], "In18": [9.84, 6.18, 4.03], "In19": [6.58, 3.97, 1.04], "In20": [2.51, 0.36, 5.22], "In21": [7.52, 0.49, 6.23], "In22": [6.46, 9.7, 0.56], "In23": [8.75, 7.3, 1.02], "In24": [5.17, 8.95, 5.55], "In25": [7.95, 8.87, 3.91], "In26": [1.12, 2.9, 10.88], "In27": [4.37, 0.89, 0.36], "In28": [7.74, 9.24, 8.67], "In29": [1.61, 0.7, 2.09], "In30": [5.0, 0.0, 8.32], "In31": [10.63, 7.41, 9.22], "In32": [3.22, 5.49, 10.63], "In33": [4.6, 6.03, 7.37], "In34": [2.7, 6.57, 4.72], "In35": [7.37, 3.56, 4.64], "In36": [2.17, 9.01, 7.15], "In37": [3.51, 8.71, 2.14], "In38": [9.76, 3.06, 2.04], "In39": [10.11, 0.87, 4.12], "In40": [3.2, 2.87, 8.47], "In41": [10.21, 9.56, 6.38], "O42": [4.48, 7.74, 3.77], "O43": [10.48, 7.41, 2.28], "O44": [2.34, 7.29, 11.41], "O45": [11.59, 2.15, 3.17], "O46": [0.45, 10.48, 7.79], "O47": [2.77, 2.06, 6.6], "O48": [2.87, 4.49, 3.97], "O49": [7.67, 5.64, 0.16], "O50": [9.03, -0.25, 7.83], "O51": [0.63, 6.06, 5.23], "O52": [3.76, 10.48, 6.22], "O53": [8.0, 10.67, 10.46], "O54": [8.98, 1.17, 2.35], "O55": [1.64, 1.67, 9.26], "O56": [5.71, 4.85, 5.12], "O57": [0.26, 1.12, 0.41], "O58": [8.79, 10.46, 4.99], "O59": [6.82, 1.4, 8.03], "O60": [1.27, 7.44, 8.21], "O61": [9.19, 7.98, 7.71], "O62": [7.86, 4.43, 8.14], "O63": [9.8, 8.12, 4.79], "O64": [3.57, 1.82, 3.9], "O65": [5.04, 8.04, 0.63], "O66": [2.92, 9.96, 8.8], "O67": [5.2, 10.19, 10.09], "O68": [8.83, 2.22, 5.49], "O69": [5.4, 2.26, 1.7], "O70": [1.91, 7.46, 2.98], "O71": [3.68, 7.68, 6.34], "O72": [5.12, 5.07, 2.12], "O73": [2.73, 2.16, 1.0], "O74": [2.94, 5.16, 6.44], "O75": [2.05, 4.72, 1.01], "O76": [7.92, 3.87, 2.69], "O77": [4.59, 1.72, 9.54], "O78": [6.85, 7.59, 5.31], "O79": [4.83, 3.87, 7.57], "O80": [2.47, 10.46, 0.33], "O81": [7.9, 6.83, 2.96], "O82": [4.1, 6.83, 9.28], "O83": [-0.35, 10.62, 2.59], "O84": [10.3, 5.34, 8.24], "O85": [6.23, 9.78, 7.26], "O86": [6.24, 10.34, 4.36], "O87": [10.07, 2.36, 8.57], "O88": [10.81, 4.73, 2.88], "O89": [7.68, 2.82, 10.48], "O90": [2.0, 4.4, 9.26], "O91": [10.4, 3.61, 0.18], "O92": [8.73, 5.08, 5.48], "O93": [10.6, 9.11, 10.46], "O94": [0.36, 3.59, 6.43], "O95": [6.38, 6.82, 8.09], "O96": [7.57, 8.02, 10.38], "O97": [6.04, 2.02, 5.14], "O98": [8.12, 9.28, 1.8], "O99": [5.14, -0.52, 1.96], "O100": [1.11, 9.32, 5.44], "O101": [5.18, 4.52, 10.42], "O102": [0.42, 0.77, 5.58], "O103": [10.32, 6.18, 10.9], "O104": [2.32, 10.29, 3.16], "Eu105": [1.09, 5.48, 7.4]}}, "gap_in_hse06_ev": 2.2, "gap_in_r2scan_ev": 1.2, "levels": [{"charges": "+1/0", "above_valence_edge_in_hse06_ev": 0.59, "below_conduction_edge_in_hse06_ev": 1.61, "above_valence_edge_in_r2scan_ev": 0.06, "notes_on_hse06": ["Here the spin changes on the atoms beside the Eu, and hardly on the Eu itself."]}, {"charges": "0/−1", "above_valence_edge_in_hse06_ev": null, "below_conduction_edge_in_hse06_ev": null, "notes_on_hse06": ["Here there is no value, as a carrier is spread over the cell at charge −1."]}], "vertical_levels": [{"from_charge": "+1", "to_charge": "0", "above_valence_edge_in_hse06_ev": 2.46, "below_conduction_edge_in_hse06_ev": -0.26, "notes_on_hse06": ["Here it lies within the conduction band."]}], "states_in_hse06": [{"charge": "+1", "unpaired_electrons": 7, "carriers": "on or beside the defect", "lowest_of_the_charges_tried_at_fermi_levels": "below 0.59 eV", "formation_energy_in_r2scan_ev": -2.92, "correction_included_in_hse06_ev": 0.19, "bonds_of_the_added_Eu": "O at 2.21, O at 2.26, O at 2.27, O at 2.27, O at 2.34, O at 2.42 Å", "atoms_with_most_spin": [{"atom": "Eu105", "spin": 5.99}, {"atom": "O74", "spin": 0.55, "from_the_added_atom_angstrom": 2.3, "bonds": "In at 2.17, Eu at 2.27, In at 2.42, In at 2.46 Å"}, {"atom": "O51", "spin": 0.39, "from_the_added_atom_angstrom": 2.3, "bonds": "In at 2.08, In at 2.19, Eu at 2.27 Å"}], "other_minima": [{"uncorrected_energy_over_this_in_hse06_ev": -0.46, "unpaired_electrons": 7, "carriers": "some trapped elsewhere in the film"}, {"uncorrected_energy_over_this_in_hse06_ev": -0.29, "unpaired_electrons": 7, "carriers": "some trapped elsewhere in the film"}, {"uncorrected_energy_over_this_in_hse06_ev": -0.23, "unpaired_electrons": 7, "carriers": "some trapped elsewhere in the film"}], "unpaired_electrons_tried_in_either_method": [7], "starts": {"HSE06": 5, "r²SCAN": 15}, "largest_force_ev_per_angstrom": 0.034, "relaxed_positions_of_atoms_that_moved_over_0.15_angstrom": {"In7": [0.92, 3.98, 4.56], "In8": [8.44, 1.34, 9.41], "In9": [11.23, 1.21, 7.62], "In18": [9.52, 6.13, 3.8], "In23": [8.78, 7.4, 0.89], "In28": [7.83, 9.42, 8.67], "In31": [10.57, 7.59, 9.22], "In34": [2.83, 6.59, 4.6], "In40": [3.06, 2.74, 8.38], "O46": [0.38, 10.32, 7.86], "O47": [2.87, 2.05, 6.47], "O50": [9.17, 0.03, 7.85], "O51": [1.05, 5.97, 5.48], "O55": [1.45, 1.64, 9.2], "O60": [1.25, 7.54, 8.34], "O61": [9.18, 8.16, 7.67], "O62": [7.73, 4.35, 8.11], "O76": [8.0, 4.0, 2.72], "O81": [7.79, 6.92, 2.83], "O84": [9.97, 5.55, 8.14], "O87": [9.96, 2.58, 8.73], "O88": [10.86, 4.73, 3.1], "O90": [2.08, 4.28, 9.42], "O91": [10.44, 3.74, 0.28], "O94": [0.21, 3.49, 6.49], "Eu105": [1.0, 5.43, 7.69]}}, {"charge": "0", "unpaired_electrons": 6, "carriers": "on or beside the defect", "lowest_of_the_charges_tried_at_fermi_levels": "above 0.59 eV", "formation_energy_in_r2scan_ev": -2.86, "bonds_of_the_added_Eu": "O at 2.21, O at 2.23, O at 2.26, O at 2.36, O at 2.40, O at 2.40 Å", "atoms_with_most_spin": [{"atom": "Eu105", "spin": 6.01}], "unpaired_electrons_tried_in_either_method": [6], "starts": {"HSE06": 1, "r²SCAN": 10}, "largest_force_ev_per_angstrom": 0.039, "relaxed_positions_of_atoms_that_moved_over_0.15_angstrom": {"In37": [3.59, 8.85, 2.24], "O44": [2.15, 7.17, 11.18], "O60": [1.17, 7.61, 8.2], "O70": [1.98, 7.56, 2.88], "O74": [3.07, 5.17, 6.32]}}, {"charge": "−1", "unpaired_electrons": 7, "carriers": "some spread over the cell", "bonds_of_the_added_Eu": "O at 2.21, O at 2.24, O at 2.25, O at 2.36, O at 2.40, O at 2.40 Å", "atoms_with_most_spin": [{"atom": "Eu105", "spin": 6.02}], "unpaired_electrons_tried_in_either_method": [7], "starts": {"HSE06": 2, "r²SCAN": 11}, "largest_force_ev_per_angstrom": 0.016, "relaxed_positions_of_atoms_that_moved_over_0.15_angstrom": {"In37": [3.59, 8.85, 2.23], "O44": [2.15, 7.17, 11.17], "O60": [1.17, 7.6, 8.2], "O70": [1.98, 7.55, 2.88], "O74": [3.06, 5.17, 6.32]}}]}